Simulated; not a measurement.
{"film": "amorphous In–Ga–Zn oxide (In:Ga:Zn = 1:2:1)", "defect": "one H in an oxygen vacancy", "series": "Single H atoms in oxygen vacancies in amorphous In–Ga–Zn oxide (In:Ga:Zn = 1:2:1), from site to site", "method": "Plane-wave PAW DFT in our DFT code, at the one k-point (¼, ¼, ¼) and at the film's own fixed lattice. r²SCAN found the structures, with the middle of a smooth cutoff at 330 eV in the searches and then at 540 eV. HSE06, DD-PBE0 and HISS are single points at those structures, at 510 eV. DD-PBE0 has 1/ε∞ = 0.287 of exact exchange, by the film's calculated ε∞, and HISS is a double range-separated hybrid. An even number of electrons was relaxed without spin, and then tested for a lower magnetic state in r²SCAN, but in the hybrids only at saddles with a narrow gap. \"HSE06, relaxed\" is no single point, but has each structure converged again in HSE06. At each charge DFT relaxed starting structures about the site, and for a full shell that stayed there a learned potential proposed more. The lowest form at the site was taken, which needn't be the lowest in the cell. Where hops were searched, it then settled, step by step, into any lower minimum that it reaches with its electrons kept, either over less than 0.2 eV or, if that minimum is no hop away, by a way no higher than its lowest hop. Values are for the settled form unless they say otherwise. Only forms with the H on metal were searched, and a hydroxyl beside trapped electrons may lie lower. Further electrons count as the defect's if a metal within 4.2 Å of the H has a good share of them, so their trap may be a new bond beside it. Some starts at −1 moved metals or an O by 1 to 3 Å to make room for one, and how fast such a form arises is unknown. The learned potential followed up only the first round of those starts, and only where that gave a new or lower form. A formation energy has the Fermi level at the conduction edge, counts O from ½O₂ and H from ½H₂ at rest, and has Kumagai and Oba's correction for a charge's images. A level (q/q′) is the Fermi level at which those charges tie. Levels are counted from the same method's conduction edge in the perfect cell, with its atoms at rest, so a negative one is in the gap and a positive one in the band. That edge is at Γ, from a 2×2×2 mesh. Electrons that spread over more than a quarter of the atoms are the band's, and give no value. Atoms' shares and charges, lengths and harmonic wavenumbers are r²SCAN's. A free energy adds the ideal gas and three modes for each atom that comes or goes, and no other change in the film's vibrations or edges. To see whether the glass itself had relaxed, each full shell's form was undone, with any missing O put back in the best of up to 25 holes. A form one hop away wasn't, and may include such a gain. It's the end of one of the lowest few hops, and others may end lower. In, Ga and Zn count as bonded to O within 2.65, 2.35 and 2.5 Å, and to H within 2.45, 2.2 and 2.25. A bond to O is broken or made if it passes that by 0.15 Å on both sides. Coordinates are in Å from the O, the vacant site, the H or the middle of two H.", "film's_making": "The film is modelled by 8 cubic, periodic and stoichiometric cells of 171 atoms, with no surface and no hydrogen of their own. A learned potential cooled each from a melt, at 10 K/ps from 1,900 to 700 K, at no pressure. r²SCAN relaxed the cells to zero pressure, though a cube keeps a shear stress of about 1 GPa, and aged them: it put a vacancy (neutral, and +2) or a proton at each O, or a hydride beside each metal atom, relaxed, undid that and relaxed again, and kept any form that was over 0.04 eV lower with no O–O or metal–metal bond. A wider search can still find lower ones. A sputtered or ALD film isn't made so, and its structure may differ.", "known_errors": "At 34 sites r²SCAN's search was repeated with twice the effort and another seed. Of their 60 forms, 49 kept their energy within 0.05 eV. Seven came out lower, by up to 0.4 eV (about 30% of r²SCAN's gap), and four higher, by up to 0.75. Forms in five compositions were relaxed again in cells eight times as large, in r²SCAN at the lower cutoff and with no new search. Some bare vacancies then gave their electrons to the band, and fell by 0.4 to 1.5 eV (30% of r²SCAN's gap or more), so the small cell can hold forms that a film wouldn't. They were all three neutral ones whose filled level lay within 0.3 eV of the conduction edge, three of 13 from there to 0.7, and seven of nine at +1 within 0.6, but none of 13 deeper forms. With electrons kept at the defect, 39 levels moved by 0.05 eV (root mean square; 4% of that gap), and 81 formation energies by 0.06, but 20 others, in which more than five atoms move over 0.5 Å, by 0.18 (15%). At the same structures, 16 r²SCAN levels differed in VASP by 0.04 eV, and 40 formation energies by 0.07 (root mean squares; 3 and 5% of the gap). From each method's conduction edge, 29 levels lay on average 0.57 eV higher in r²SCAN than in the RPA with G₀W₀'s edge, and 0.40 higher in HSE06 (19 and 14% of G₀W₀'s gap). DD-PBE0's and HISS's differed from the RPA's by 2 and 5% of it (root mean squares), though their gaps are 17% wider. Those tests were made before starts that rearrange the film were added at −1. With about twice the starts, that form's energy then stayed within 0.05 eV at 11 of 16 sites, fell at two, by up to 0.7 eV (about half of r²SCAN's gap), and rose at three, by up to 0.5. In cells eight times as large, 20 forms with two electrons trapped beside one H were relaxed again too. Five of the nine whose filled level lay over r²SCAN's conduction edge or within 0.3 eV of it gave them to the band, but none of 11 deeper ones. With their electrons kept, their levels moved by 0.05 eV (root mean square; 3% of r²SCAN's gap). ", "lab_check": "We found no measured thermodynamic level or formation energy of this defect in an amorphous film, so those and their trends with composition are unchecked. In crystalline ZnO, r²SCAN makes H on an O site a shallow donor, as is observed. Five of hydrogen's harmonic wavenumbers in crystalline ZnO and In₂O₃ were 5.3% from measured ones in r²SCAN (root mean square, with the stretches' anharmonicity taken out), which just misses our bar of 5%. This defect's two were 8% low and 5% high. HSE06's gap of amorphous InGaZnO₄ is 21% under measured ones, and DD-PBE0's and HISS's are 8 to 9% over.", "cell": {"atoms": "In18 Ga36 Zn18 O99", "side_Å": 13.02, "film's_density_g/cm³": 5.66}, "site": "cell 6, site 138 (InGa2), an O that was chosen at random, apart from its cell's others", "that_O_in_the_perfect_film": {"its_metals_(and_how_many_O_each_has)": "Ga at 1.82 Å (4 O), Ga at 1.90 Å (4 O), In at 2.20 Å (5 O)", "Bader_charge_e": -1.3, "electron's_potential_energy_over_the_mean_at_O_eV": -0.01, "atoms_within_3.5_Å_xyz": "O 0.00 0.00 0.00; Ga -0.89 -1.57 -0.25; Ga 1.62 -0.06 1.00; In 0.88 0.74 -1.87; O 2.52 0.59 -0.48; O -2.64 -0.94 0.23; O -0.96 -0.59 2.65; O 0.85 -1.24 -2.49; Ga -2.00 0.89 2.10; O 1.57 1.02 2.46; O -2.01 1.08 -2.15; O -0.44 -3.01 0.78; O 0.42 2.72 -1.59; O -2.53 1.87 0.50; O 2.21 -1.74 1.52; Zn -1.32 2.74 -0.99; Ga -3.08 0.54 -0.74; O -1.47 -2.49 -1.75"}, "cell's_gap_eV": {"r²SCAN": 1.63, "HSE06": 2.75, "DD-PBE0": 3.81, "HISS": 3.72, "HSE06, relaxed": 2.82}, "calculated_static_permittivity_in_the_correction": 12.2, "charges": [{"charge": "+1", "starting_structures": "28", "hydrogen_is": "H on metal", "hydrogen": [{"nearest_O_Å": 2.571, "its_metals": "Ga at 1.54 Å (3 O)", "Bader_charge_e": -0.39}], "from_the_chosen_site_Å": 0.39, "film's_change": {"furthest_move": "Ga by 1.00 Å", "move_over_0.5_Å": "2 Ga, 1 Zn, 2 O and 3 In", "bonds_broken": "2 In–O, 2 Ga–O and 1 Zn–O", "bonds_made": "2 In–O, 2 Ga–O and 2 Zn–O"}, "atoms_within_3.5_Å_xyz": "H 0.00 0.00 0.00; Ga -0.89 -1.25 0.18; O 2.48 0.64 -0.22; In 1.31 1.22 -1.86; O -2.67 -0.61 0.60; O 0.94 -0.74 -2.64; O -1.48 -2.16 -1.38; O -1.03 -0.38 2.77; Ga 2.56 0.16 1.56; O -0.53 -2.76 1.14; O -2.10 1.29 -1.89; O 0.40 2.99 -1.21; Zn -1.38 2.85 -0.74; O 2.18 -1.63 1.86; Ga -3.18 0.75 -0.51; Ga -2.15 1.11 2.32; O -2.64 2.11 0.73", "H's_wavenumbers_cm⁻¹": [1957, 644, 593], "formation_energy_eV": {"r²SCAN": 3.3, "HSE06": 3.33, "DD-PBE0": 3.79, "HISS": 3.93, "HSE06, relaxed": 3.36}, "of_which_the_images'_correction_in_r²SCAN_eV": 0.07, "a_lower_form_one_hop_away": {"hop": "H moves among the metals", "barrier_in_r²SCAN_eV": 1.48, "formation_energy_eV": {"r²SCAN": 2.82, "HSE06": 2.84, "DD-PBE0": 3.32, "HISS": 3.47, "HSE06, relaxed": 2.87}}, "to_add_for_a_free_energy_eV": {"note": "Those two gases can't be in equilibrium together. In H₂, water sets a far lower potential for O, which wasn't calculated."}}, {"charge": "0", "starting_structures": "11, of which 5 gave electrons to the conduction band and 1 trapped their charge elsewhere in the film", "hydrogen_is": "H on metal", "hydrogen": [{"nearest_O_Å": 2.601, "its_metals": "Ga at 1.64 Å (3 O), Ga at 1.83 Å (4 O)", "Bader_charge_e": -0.46}], "trapped_electrons": {"of_the_highest_filled_level": "In with 4 O has 29% (and gains 0.50 e), In with 5 O has 6% (and gains 0.08 e)", "closest_of_those_metals": "In–In at 3.24 Å, against 5.89 in the perfect film"}, "from_the_chosen_site_Å": 0.47, "film's_change": {"furthest_move": "In by 2.59 Å", "move_over_0.5_Å": "2 In, 1 O and 1 Ga", "bonds_broken": "3 In–O and 1 Ga–O", "bonds_made": "2 In–O and 2 Ga–O"}, "trapped_electrons'_Kohn–Sham_level_eV": {"r²SCAN": -0.43, "HSE06": -0.99, "DD-PBE0": -1.92, "HISS": -1.53, "HSE06, relaxed": -1.1}, "formation_energy_eV": {"r²SCAN": 5.01, "HSE06": 4.95, "DD-PBE0": 5.05, "HISS": 5.44, "HSE06, relaxed": 4.94}}, {"charge": "−1", "starting_structures": "71, of which 40 gave electrons to the conduction band, 3 trapped their charge elsewhere in the film and 4 went to another place or bonding", "hydrogen_is": "H on metal", "hydrogen": [{"nearest_O_Å": 2.609, "its_metals": "Ga at 1.65 Å (3 O), Ga at 1.80 Å (4 O)", "Bader_charge_e": -0.46}], "trapped_electrons": {"of_the_highest_filled_level": "In with 3 O has 27% (and gains 0.84 e), In with 5 O has 9% (and gains 0.21 e)", "closest_of_those_metals": "In–In at 2.91 Å, against 5.89 in the perfect film"}, "from_the_chosen_site_Å": 0.47, "film's_change": {"furthest_move": "In by 2.68 Å", "move_over_0.5_Å": "2 In, 1 Ga and 1 O", "bonds_broken": "3 In–O and 1 Ga–O", "bonds_made": "1 In–O and 2 Ga–O"}, "atoms_within_3.5_Å_xyz": "H 0.00 0.00 0.00; Ga 1.46 0.17 0.76; Ga -0.75 -1.33 -0.95; O 2.37 0.83 -0.71; O -2.53 -0.70 -0.29; O 0.37 -1.00 -2.43; O -1.05 -0.17 2.44; O -0.46 -2.61 0.36; O 1.33 1.37 2.14; O 2.21 -1.39 1.39; Ga -2.07 1.31 1.87; O -2.47 2.10 0.13; Zn -1.28 2.80 -1.47; Ga -3.16 0.80 -1.11", "H's_wavenumbers_cm⁻¹": [1639, 920, 752], "trapped_electrons'_Kohn–Sham_level_eV": {"r²SCAN": -0.22, "HSE06": -0.76, "DD-PBE0": -1.66, "HISS": -1.21, "HSE06, relaxed": -0.9}, "formation_energy_eV": {"r²SCAN": 5.02, "HSE06": 4.65, "DD-PBE0": 4.3, "HISS": 4.78, "HSE06, relaxed": 4.6}, "of_which_the_images'_correction_in_r²SCAN_eV": 0.08, "to_add_for_a_free_energy_eV": {"for its H, against 0.05 bar of H₂": {"100 °C": 0.32}, "note": "Those two gases can't be in equilibrium together. In H₂, water sets a far lower potential for O, which wasn't calculated."}}], "level_(+1/−1)_from_the_conduction_edge_eV": {"r²SCAN": 0.86, "HSE06": 0.66, "DD-PBE0": 0.25, "HISS": 0.43, "HSE06, relaxed": 0.62}, "that_level_with_the_lower_forms_one_hop_away_eV": {"r²SCAN": 1.1, "HSE06": 0.9, "DD-PBE0": 0.49, "HISS": 0.65, "HSE06, relaxed": 0.86}, "stable_charge_at_the_conduction_edge,_before_any_hop": {"r²SCAN": "+1", "HSE06": "+1", "DD-PBE0": "+1", "HISS": "+1", "HSE06, relaxed": "+1"}, "those_methods_agree_on_it": true, "formation_energy_of_this_site's_vacancy_with_no_H,_before_any_settling_elsewhere,_by_charge_eV": {"+2": {"r²SCAN": 3.4, "HSE06": 3.59, "DD-PBE0": 4.54, "HISS": 4.69, "HSE06, relaxed": 3.65}, "0": {"r²SCAN": 3.82, "HSE06": 3.6, "DD-PBE0": 3.65, "HISS": 3.94, "HSE06, relaxed": 3.6}}, "energy_of_filling_it_from_H₂,_for_each_H,_with_electrons_at_the_conduction_edge_eV": {"from charge 0 to +1": {"r²SCAN": -0.52, "HSE06": -0.27, "DD-PBE0": 0.15, "HISS": -0.01, "HSE06, relaxed": -0.23}, "from charge +2 to +1": {"r²SCAN": -0.1, "HSE06": -0.26, "DD-PBE0": -0.75, "HISS": -0.76, "HSE06, relaxed": -0.29}}, "notes": ["At charge 0, in r²SCAN, the highest filled level lies over the conduction edge or within 0.6 eV of it, so in a larger cell the band may take its electrons.", "At charge −1, in r²SCAN, the highest filled level lies over the conduction edge or within 0.3 eV of it, so in a larger cell the band may take its electrons.", "At charge −1, a start in which the vacancy or its H went to another place or bonding lay 0.3 eV lower in the search.", "At charge −1, the film doesn't go back once the defect is undone, but in r²SCAN stays 1.53 eV over where it began."], "note_on_the_runs": "A run of rough relaxations has up to four, with the time of all and the steps of the longest.", "run_times": ["rough r²SCAN relaxations of a search, in our DFT code, 21 runs (171 atoms): 49 to 674 s each on 8 vCPUs (AMD EPYC, Intel Xeon).", "relaxations with a learned potential, and not DFT, 2 runs (171 atoms): 4 to 9 s each on one shared H100.", "rough r²SCAN relaxations of a search, in our DFT code, 34 runs (171 atoms): 158 to 2,453 s each on 4 vCPUs (AMD EPYC, Intel Xeon).", "r²SCAN relaxation and single point, in our DFT code, 6 runs (171 atoms): 159 to 980 s each on 8 vCPUs (AMD EPYC, Intel Xeon).", "single points in HSE06, DD-PBE0, HISS, with the search for lower states, in our DFT code, 2 runs (171 atoms): 40 to 55 s each on one H200.", "HSE06 relaxation and single point, in our DFT code, 2 runs (171 atoms): 24 to 26 s each on one H200.", "r²SCAN force constants by finite differences, in our DFT code, 3 runs (171 atoms): 169 to 299 s each on 8 vCPUs (AMD EPYC, Intel Xeon).", "single points in HSE06, DD-PBE0, HISS, with the search for lower states, in our DFT code, 2 runs (171 atoms): 66 to 144 s each on one H100.", "HSE06 relaxation and single point, in our DFT code, 2 runs (171 atoms): 35 to 87 s each on one H100.", "the molecule O₂ in each method, in our DFT code (2 atoms): 88 s on one H200.", "the molecule H₂ in each method, in our DFT code (2 atoms): 43 s on one H200.", "single points in r²SCAN, HSE06, DD-PBE0, HISS, with the search for lower states, in our DFT code (171 atoms): 139 s on one H200.", "single points in HSE06, with the search for lower states, in our DFT code (171 atoms): 38 s on one H200."]}